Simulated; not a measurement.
{"formula": "PuSeF", "space_group": "P2_1/m", "property": "Bader charges", "method": {"name": "r²SCAN, with Bader's analysis of the density", "program": "our DFT code", "known_error": "In our tests on over 100 crystals, our DFT code's and VASP's mean charges of an element differed by 0.01 e in the median, and by about 0.3 e at most, in perchlorates, where our DFT code's match a calculation with all the electrons."}, "notes": ["A Bader charge is not an oxidation state: in a salt it's usually smaller, and in an alloy it also counts how the atoms share the space.", "Our own script averages the atoms' charges, and gives any maximum of the density on a bond between two like atoms of a non-metal or metalloid to those atoms.", "The values leave out spin–orbit coupling.", "The remaining notes are on the crystal's structure and ground state.", "A partly filled 5f shell has several states in r²SCAN, and a calculation can end in one that is up to 0.1 eV per atom above the lowest, with another gap and another ranking of the magnetic orders.", "r²SCAN puts the filled 5f levels of plutonium too high and the empty ones too low, so the real gap may be much wider than r²SCAN's.", "r²SCAN can choose the wrong magnetic order, or give one to a crystal that really has none."], "caution": "The crystal's structure or ground state is in some doubt; see the notes after the results.", "structure": {"cell": {"a": 5.74, "b": 4.239, "c": 6.506, "beta": 112.17}, "sites": [["Pu", "2e", 0.161, 0.25, 0.2925], ["Se", "2e", 0.6873, 0.25, 0.3542], ["F", "2e", 0.9106, 0.25, 0.8936]], "relaxed_in": "r²SCAN", "starting_structure": "a calculated one from the Alexandria database"}, "values": {"mean_charges_e": {"Pu": 1.99, "Se": -1.19, "F": -0.8}, "mean_basin_volumes_Å3": {"Pu": 20.4, "Se": 38.4, "F": 14.5}}, "ground_state": {"method": "r²SCAN", "program": "our DFT code", "energy_above_hull_meV_per_atom": 41, "magnetic_order": "antiferromagnetic", "kind_of_order_is_decided_in_this_method": false}, "notes_on_the_results": {"notes": ["The remaining notes are on the crystal's structure and ground state.", "The ground state's moments on plutonium are the spins alone, without the orbital moments that spin–orbit coupling brings. The real moments on plutonium, and their order, may be quite different, or they may vanish.", "The magnetic order is undecided, since the lowest states are too close to rank with confidence."]}, "run_times": {"this_property": ["Our DFT code, r²SCAN single point with Bader charges (12 atoms, 144 k-points, spin-polarised): 1.8 min on 16 vCPUs (Intel Xeon)."]}}